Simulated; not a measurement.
{"material": "rock-salt MgO with 3 Be for Mg in 16 formula units, in the lowest arrangement found, stress-free", "wanted": "its permittivity, soft modes and gap, as a capacitor's dielectric", "series": ["rock-salt MgO with n times 1 Be for Mg, in the lowest arrangement found, stress-free: the share changes"], "method": "Plane-wave PAW DFT in VASP 6.6.1 (a patched build, r10), at 0 K and without spin, in a neutral periodic cell, Mg₁₃Be₃O₁₆. It has a cutoff of 600 eV, mostly the GW potentials, a correction for Pulay stress, and 16 k-points, moved a quarter of a step off Γ. The learned potential PET-MAD relaxed all 5 distinct arrangements of the added and missing atoms. It then searched for distortions from 222 shaken starts, and PBEsol relaxed its lowest 6 minima and went on from the lowest. As each Be can leave its site in many ways, the stress-free cell at first had three searches, of which a later one replaced the first only if PBEsol put it 3 meV per formula unit lower. Each functional relaxed the atoms and the lattice itself, and went on downhill wherever a vibration at Γ was unstable, alone or with a strain, whose stiffness was taken from the learned potential. So only distortions with this cell's period were tried. PBEsol then relaxed the cell again from the lowest minimum of at least eight more searches, each four times as long as the first and from another seed. None ended in another form of this phase that was clearly lower. Lower forms may remain. Force constants are by central differences: along all 93 directions in PBEsol, and along the soft and polar ones (13 in r²SCAN+rVV10 and 9 in the LDA) in the others, with PBEsol's between the rest. Optical permittivities and Born charges are by perturbation theory, which VASP doesn't have for meta-GGAs. So each permittivity that is labelled r²SCAN+rVV10 has that functional's structure and forces, but PBEsol's optical part and Born charges on that structure. For fields of 1 MV/cm, the atoms are relaxed at fixed strain under the field's forces on their zero-field Born charges, with the symmetry that the field leaves. Gaps are on a finer mesh through Γ. A hybrid's is for the r²SCAN+rVV10 structure, as PBEsol's gap there plus the hybrid's change from it on a coarse mesh. The dielectric-dependent hybrid is PBE0 with its share of exact exchange set to 1 over PBEsol's mean optical permittivity there.", "definitions": "Permittivities are relative and at fixed strain, for one domain with classical ions at 0 K, and have no part from moving walls, hopping defects or carriers. a, b and c are the conventional axes of the ideal rock-salt structure, as this cell deforms them. Where it shears them, values along a, b and c are along the three perpendicular directions that lie nearest to them. A mean is a third of the trace. A numerical range is for every force constant being 0.1 eV/Å² stiffer or softer, and a permittivity is given as over a value where a direction that carries a dipole is too flat to resolve. The permittivity between two fields is the change in electric displacement over the change in field, each applied to the relaxed cell. An axis's soft mode is the lowest transverse vibration that gives at least a tenth of the ions' permittivity along it, or else the one that gives most. Where several give about a tenth, a slight change in the forces can change which that is. A negative frequency is an imaginary one. A polar distortion is one that allows a polarisation which the ions on their ideal sites wouldn't, and may be only a dopant's off-centring. Shifts are from the nearest ideal sites, less the anions' mean shift. Their polarisation has no part from the electrons, and includes that of the atoms that move around a dopant or vacancy, which isn't ferroelectricity. Space groups hold within 0.012 Å, and coordinations are Hoppe's effective ones. A cell's framework is the bonds of the cations on Mg's sites, up to 1.3 times each one's mean length. The cell counts as its phase while it keeps most of the ideal framework's bonds, gains few others, and keeps roughly its shape, so it may be tilted, distorted, or rebuilt around a dopant.", "known_errors": ["Against measurements, where the first method is judged by marks that were set beforehand. In these checks alone, a cell with any polar distortion counts as having a 1/ε of 0, since none of the measured crystals is ferroelectric.", "1/ε of rock-salt oxides at room temperature, in r²SCAN+rVV10, PBEsol and the LDA: 4 values are off by a mean 20%, 32% and 29%, or with signs −18%, −32% and −27% (mark 20%). That passes.", "1/ε between undoped oxides or their axes, in r²SCAN+rVV10, PBEsol and the LDA: 20 changes are off by 23%, 24% and 26% of their mean size (mark 50%); the sign is right in 20, 20 and 20 of 20 (mark 80%). That passes. Scored again afterwards, with each polar cell's own permittivity: 20 changes are off by 24%, 26% and 26% of their mean size; the sign is right in 20, 19 and 20 of 20.", "1/ε with doping or alloying, in rutile, perovskites and MgO, where Al in rutile has only a sign, in r²SCAN+rVV10, PBEsol and the LDA: 7 changes are off by 132%, 122% and 136% of their mean size (mark 50%); the sign is right in 8, 5 and 7 of 10 (mark 80%). That misses. Scored again afterwards, with each polar cell's own permittivity: 7 changes are off by 62%, 72% and 63% of their mean size; the sign is right in 8, 6 and 7 of 10.", "The permittivity in a field has no check against measurements for such oxides.", "Undoped oxides' soft modes at room temperature, in r²SCAN+rVV10, PBEsol and the LDA: 11 values are off by a mean 17%, 27% and 15%, or with signs −14%, −27% and −9% (mark 15%). That misses.", "Undoped oxides' lattice constants at room temperature, in r²SCAN+rVV10, PBEsol and the LDA: 12 values are off by a mean 0.2%, 0.3% and 1.2%, or with signs −0.2%, −0.3% and −1.2% (mark 0.5%). That passes.", "Undoped oxides' optical permittivity, which for the first method is PBEsol's on its structure, in r²SCAN+rVV10, PBEsol and the LDA: 7 values are off by a mean 15%, 16% and 15%, or with signs 15%, 16% and 15% (mark 10%). That misses.", "Undoped oxides' gaps, mostly optical ones, in HSE06, the dielectric-dependent hybrid, r²SCAN+rVV10, PBEsol and the LDA: 18 values are off by a mean 8%, 6%, 29%, 42% and 40%, or with signs −2.6%, 3.0%, −29%, −42% and −40% (mark 10%); 11 changes are off by 38%, 20%, 38%, 48% and 43% of their mean size (mark 50%); the sign is right in 10, 11, 10, 9 and 10 of 11 (mark 80%). That passes.", "Measured films of about Mg₁₃Be₃O₁₆ have a permittivity of 18 (Lee and others), nearly twice MgO's, which this method misses: r²SCAN+rVV10 gives about 9.6, against MgO's 9.5.", "A finer k-mesh moved a soft mode's force constant by up to 0.1 eV/Å² in rutile, anatase and SrTiO₃, which is about 3% of a permittivity of 100, and 30% of one of 1,000. Equivalent axes can differ by as much. Four cases were repeated whole on finer meshes, which moved their gaps by under 1%.", "In the first 63 repeats in Quantum ESPRESSO, with other potentials, PBEsol's 1/ε differed by a median 3%. Soft crystals differed more: KTaO₃'s permittivity was about 330 here and 2,500 there, and BaO's 109 and 75.", "A doped cell is one arrangement, and not an average over them. So the arrangement, and the cell's shape, can decide the sign of a change, and of a trend with the share.", "The learned potential slightly favours polar forms. Of the first 135 cells that were searched again from another seed, two ended lower, by 1 and 4 meV per formula unit. "], "static_permittivity_along_a_b_c": {"r²SCAN+rVV10": [9.12, 9.14, 9.12], "PBEsol": [9.65, 9.68, 9.65], "LDA": [9.16, 9.19, 9.16]}, "mean_static_permittivity": {"r²SCAN+rVV10": 9.13, "PBEsol": 9.66, "LDA": 9.17}, "principal_static_permittivities": {"r²SCAN+rVV10": [8.78, 9.08, 9.54], "PBEsol": [9.25, 9.6, 10.1], "LDA": [8.74, 9.13, 9.64]}, "optical_permittivity_along_a_b_c": {"PBEsol on the r²SCAN+rVV10 structure": [3.16, 3.16, 3.16], "PBEsol": [3.18, 3.18, 3.18], "LDA": [3.13, 3.13, 3.13]}, "along b (the most polarisable axis in PBEsol)": {"static_permittivity's_numerical_range": {"r²SCAN+rVV10": [9.09, 9.2], "PBEsol": [9.62, 9.74], "LDA": [9.13, 9.24]}, "permittivity_between_fields_of_±1_MV_per_cm": {"r²SCAN+rVV10": 9.15, "PBEsol": 9.7, "LDA": 9.18}, "polarisation_gained_in_each_field_uC_per_cm2": {"r²SCAN+rVV10": [0.72, 0.72], "PBEsol": [0.77, 0.77], "LDA": [0.72, 0.72]}, "energy_stored_in_each_field_J_per_cm3": {"r²SCAN+rVV10": [0.36, 0.36], "PBEsol": [0.38, 0.39], "LDA": [0.36, 0.36]}}, "soft_mode_along_a_b_c_per_cm": {"r²SCAN+rVV10": [448, 385, 448], "PBEsol": [402, 368, 402], "LDA": [417, 386, 417]}, "its_share_of_the_ions'_permittivity": {"r²SCAN+rVV10": [0.17, 0.16, 0.17], "PBEsol": [0.12, 0.16, 0.12], "LDA": [0.13, 0.13, 0.13]}, "the_cell's_lowest_and_highest_optical_vibration_per_cm": {"PBEsol": [183, 899]}, "gap_eV": {"r²SCAN+rVV10": 5.39, "PBEsol": 4.4, "LDA": 4.74, "HSE06": 6.36, "dielectric-dependent hybrid": 7.77}, "dielectric-dependent_hybrid's_share_of_exact_exchange": 0.316, "space_group": {"r²SCAN+rVV10": "Cm, with a polar distortion", "PBEsol": "Cm, with a polar distortion", "LDA": "Cm, with a polar distortion"}, "a_b_c_A": {"r²SCAN+rVV10": [4.171, 4.167, 4.171], "PBEsol": [4.192, 4.188, 4.192], "LDA": [4.14, 4.137, 4.14]}, "angles_deg": {"r²SCAN+rVV10": [90.2, 89.4, 90.2], "PBEsol": [90.2, 89.4, 90.2], "LDA": [90.2, 89.5, 90.2]}, "volume_per_formula_unit_A3": {"r²SCAN+rVV10": 18.12, "PBEsol": 18.4, "LDA": 17.73}, "mean_polar_shift_of_Mg_along_a_b_c_A": {"r²SCAN+rVV10": [0.057, -0.024, 0.057], "PBEsol": [0.058, -0.024, 0.058], "LDA": [0.055, -0.023, 0.055]}, "polarisation_of_the_ions'_shifts_by_formal_charges_uC_per_cm2": {"r²SCAN+rVV10": 32.0, "PBEsol": 31.6, "LDA": 31.2}, "what_explains_them_in_r²SCAN+rVV10": {"by_element": {"Mg": {"mean_bond_A": 2.085, "shortest_bond_A": 2.004, "coordination": 5.9, "largest_shift_A": 0.16, "mean_PBEsol_born_charge_along_a_b_c_e": [1.97, 1.97, 1.97]}, "Be": {"mean_bond_A": 1.592, "shortest_bond_A": 1.573, "coordination": 3.0, "largest_shift_A": 0.7, "mean_PBEsol_born_charge_along_a_b_c_e": [1.84, 1.85, 1.84]}, "O": {"largest_shift_A": 0.23, "mean_PBEsol_born_charge_along_a_b_c_e": [-1.94, -1.94, -1.94]}}, "framework's_bonds": {"ideal": 96, "lost": 9, "new": 0}, "valence_edge": {"over_the_mean_potential_at_the_oxygen_cores_eV": 121.5, "elements'_shares": {"O": 0.96}}, "conduction_edge": {"over_the_mean_potential_at_the_oxygen_cores_eV": 126.89, "elements'_shares": {"O": 0.49, "Mg": 0.3, "Be": 0.21}}}, "changes": {"from": "rock-salt MgO, stress-free", "1000 over the mean static permittivity": {"r²SCAN+rVV10": 3.8, "PBEsol": 4.4, "LDA": 2.8, "methods_agree_on_the_sign": "yes"}, "the permittivity between fields of ±1 MV/cm along the most polarisable axis": {"r²SCAN+rVV10": -0.32, "PBEsol": -0.4, "LDA": -0.22, "methods_agree_on_the_sign": "too close to tell"}, "the gap, in eV": {"r²SCAN+rVV10": -0.36, "PBEsol": -0.25, "LDA": -0.3, "HSE06": -0.3, "dielectric-dependent hybrid": -0.34, "methods_agree_on_the_sign": "yes"}}, "r²SCAN+rVV10_structure": {"cell_A": [[4.184, 4.151, 4.184], [4.142, 4.167, -4.158], [-4.199, 4.182, -4.199]], "fractional_positions": {"Mg": "0.2440 0.0000 0.7506; 0.0053 0.2635 0.2483; 0.9957 0.0000 0.0025; 0.2548 0.2446 0.0039; 0.9851 0.7486 0.7419; 0.0049 0.5058 0.4933; 0.4987 0.2450 0.7564; 0.2688 0.7365 0.5118; 0.4935 0.0000 0.5057; 0.7337 0.2514 0.4905; 0.4995 0.7554 0.2485; 0.5107 0.4942 0.9992; 0.7438 0.7550 0.0014", "Be": "0.2466 0.5052 0.1619; 0.8411 0.0000 0.2578; 0.7518 0.4948 0.6671", "O": "0.9791 0.0000 0.4884; 0.9803 0.2628 0.7514; 0.0238 0.5067 0.0255; 0.4835 0.0000 0.9960; 0.2486 0.0000 0.2524; 0.5304 0.4933 0.5322; 0.9788 0.7783 0.2586; 0.2502 0.4994 0.7532; 0.2442 0.2440 0.5128; 0.4679 0.2819 0.2479; 0.7475 0.0000 0.7505; 0.4881 0.7560 0.7568; 0.2431 0.7372 0.0143; 0.7496 0.5006 0.2525; 0.7571 0.2217 0.0369; 0.7498 0.7181 0.5298"}}, "run_times": ["a search with the learned potential PET-MAD, 5 runs (8 to 32 atoms): 26 to 211 s each on 16 vCPUs (AMD EPYC, Intel Xeon).", "a search with the learned potential PET-MAD, 18 runs (32 atoms): 127 to 285 s each on 32 vCPUs (AMD EPYC, Intel Xeon).", "PBEsol relaxation in VASP, 18 runs (32 atoms): 23 to 122 s each on 32 vCPUs (AMD EPYC, Intel Xeon).", "PBEsol forces on displaced atoms in VASP, 8 runs (32 atoms): 311 to 780 s each on 32 vCPUs (AMD EPYC).", "r²SCAN+rVV10 relaxation in VASP, 3 runs (32 atoms): 163 to 540 s each on 32 vCPUs (AMD EPYC).", "PBEsol permittivity and Born charges by perturbation theory in VASP, 2 runs (32 atoms): 247 to 515 s each on 32 vCPUs (AMD EPYC).", "r²SCAN+rVV10 forces on displaced atoms in VASP, 11 runs (32 atoms): 214 to 470 s each on 32 vCPUs (AMD EPYC, Intel Xeon).", "LDA relaxation in VASP, 3 runs (32 atoms): 46 to 224 s each on 32 vCPUs (AMD EPYC, Intel Xeon).", "LDA forces on displaced atoms in VASP, 4 runs (32 atoms): 68 to 396 s each on 32 vCPUs (AMD EPYC).", "r²SCAN+rVV10 relaxation under constant forces in VASP, 2 runs (32 atoms): 337 to 493 s each on 32 vCPUs (AMD EPYC).", "PBEsol relaxation under constant forces in VASP, 2 runs (32 atoms): 65 to 106 s each on 32 vCPUs (AMD EPYC, Intel Xeon).", "LDA permittivity and Born charges by perturbation theory in VASP (32 atoms): 167 s on 32 vCPUs (Intel Xeon).", "LDA relaxation under constant forces in VASP, 2 runs (32 atoms): 74 to 121 s each on 32 vCPUs (AMD EPYC).", "r²SCAN+rVV10 levels on a fine mesh in VASP (32 atoms): 193 s on 32 vCPUs (AMD EPYC).", "PBEsol levels on a fine mesh in VASP, 3 runs (32 atoms): 59 to 167 s each on 32 vCPUs (AMD EPYC, Intel Xeon).", "LDA levels on a fine mesh in VASP (32 atoms): 79 s on 32 vCPUs (AMD EPYC).", "HSE06 single point in VASP, 4 runs (8 to 32 atoms): 30 to 393 s each on 32 vCPUs (AMD EPYC, Intel Xeon).", "dielectric-dependent hybrid single point in VASP (32 atoms): 765 s on 32 vCPUs (AMD EPYC).", "PBEsol relaxation in VASP, 4 runs (8 to 16 atoms): 9 to 29 s each on 16 vCPUs (AMD EPYC, Intel Xeon).", "PBEsol forces on displaced atoms in VASP (16 atoms): 86 s on 16 vCPUs (AMD EPYC).", "r²SCAN+rVV10 relaxation in VASP, 2 runs (8 to 16 atoms): 57 to 439 s each on 16 vCPUs (AMD EPYC, Intel Xeon).", "PBEsol permittivity and Born charges by perturbation theory in VASP (16 atoms): 111 s on 16 vCPUs (Intel Xeon).", "r²SCAN+rVV10 forces on displaced atoms in VASP (16 atoms): 383 s on 16 vCPUs (AMD EPYC).", "LDA relaxation in VASP, 2 runs (8 to 16 atoms): 5 to 36 s each on 16 vCPUs (Intel Xeon).", "LDA forces on displaced atoms in VASP (16 atoms): 42 s on 16 vCPUs (AMD EPYC).", "PBEsol levels on a fine mesh in VASP, 2 runs (8 to 16 atoms): 25 to 38 s each on 16 vCPUs (AMD EPYC, Intel Xeon)."]}